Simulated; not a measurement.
{"formula": "YRh3C", "space_group": "Pm-3m", "property": "surface energy and work function", "of": {"face": "(1 1 1)", "terminations": ["C, with YRh3 at 1.20 Å beneath it as cut", "YRh3, with C at 1.20 Å beneath it as cut"]}, "method": {"name": "r²SCAN on a slab", "program": "dft", "known_error": "In our r²SCAN tests, work functions were 0.2 eV too low on average and up to 0.7 (37 faces of 16 crystals), and five elements' mean surface energies within 21% of measurement; compounds' are untested."}, "notes": ["The surface stress is rough: in our test on one face of a metal, it went from 0.8 to 1.9 N/m with the mesh and the thickness.", "The cut breaks 20.1 Rh–Rh (2.94 Å), 20.1 Y–Rh (2.94 Å) and 10.1 Rh–C (2.08 Å) bonds per nm², for the two new faces together.", "The slab's two sides differ, so its energy and stress are their means, and any pair of numbers is in the order of the terminations.", "The slab is bare and stoichiometric. A learned potential (PET-OMat) chose its cut and starting positions, from which r²SCAN relaxed it, with its middle held. A reconstruction may have been missed, and no other thickness was tried."], "values": {"mean_surface_energy_J_per_m2": 1.95, "work_function_eV": [4.32, 4.4], "mean_tensile_surface_stress_averaged_over_directions_N_per_m": 2.2, "outer_atoms_move_out_from_slab_middle_A": [{"C": -0.27}, {"Y": 0.11, "Rh": -0.13}]}, "structure": {"cell": {"a": 4.151}, "sites": [["Y", "1a", 0, 0, 0], ["Rh", "3c", 0, 0.5, 0.5], ["C", "1b", 0.5, 0.5, 0.5]], "relaxed_in": "r²SCAN", "starting_structure": "a calculated one from the Materials Project", "slab": {"atoms": 30, "thickness_A": 14.4, "surface_cell": {"a": 5.87, "b": 5.87, "gamma": 60.0}}}, "ground_state": {"method": "r²SCAN", "program": "dft", "energy_above_hull_meV_per_atom": 8, "magnetic_order": "none"}, "notes_on_the_results": {"notes": ["Another cut of this face gives 1.86 J/m²."]}, "run_times": {"this_property": ["The learned potential PET-OMat, first guess at the structure, which DFT may not use (5 atoms): 13 s on 4 vCPUs (Intel Xeon).", "The learned potential PET-OMat, screening and relaxations of candidate slabs, 3 runs (at most 112 atoms): from 27 s (1 face) to 85 s (7 faces) on 16 vCPUs (Intel Xeon), summing to 2.4 min.", "r²SCAN relaxation in a fixed cell, 5 runs (cell with vacuum): from 22 s (20 atoms, 81 k-points, 6 steps) to 98 s (60 atoms, 28 k-points, 7 steps) on 16 vCPUs (AMD EPYC), summing to 4.2 min.", "r²SCAN single point, 7 runs: from 19 s (20 atoms, 196 k-points, cell with vacuum) to 96 s (60 atoms, 60 k-points, cell with vacuum) on 16 vCPUs (AMD EPYC), summing to 5.5 min.", "r²SCAN single point, 3 runs (5 atoms): from 13 s (3,136 k-points) to 33 s (3,220 k-points) on 4 vCPUs (AMD EPYC), summing to 72 s.", "Together these used 3.3 vCPU-hours.", "These runs were for 5 cuts of its faces together."]}}